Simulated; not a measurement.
{"stack_from_the_bottom_up": "Mo(110) | 4 atomic planes of Nb(110) | Mo(110)", "subject": "The electrical resistance and the adhesion of a thin crystalline layer between two conductors, as at the floor of a via in a chip's wiring.", "series": ["Conductors on both sides of 4 atomic planes of Nb(110) (what changes is the conductor, and with it the match of the lattices)", "Liners between two crystals of Mo(110) (what changes is the liner, which is one sheet, a film of about 1 nm, or a few such films)"], "method": {"structure": "Plane-wave PAW r²SCAN in our DFT code, at 0 K, with a smooth cutoff centred on 450 eV and no spin–orbit coupling. The slab has 56 atoms and 29 Å², with vacuum beyond it and a dipole correction. Its crystals share one plane lattice, at which each bulk was relaxed along the normal. Each lead's outer planes keep that bulk's spacing, and the upper ones move as one block. The rest was relaxed with 30 k-points in the plane and 0.2 eV of Gaussian smearing, without spin.", "search": "The learned potentials PET-MAD-XS and PET-MAD proposed forms, in 360 relaxations and short anneals. Those varied each crystal's translation and twin, and the number of each lead's atoms at its face (by whole formula units), which come from or go to its bulk. 2 of 2 independent searches ended within 0.01 J/m² of PET-MAD's lowest. r²SCAN relaxed 1 form, and the lowest that kept both leads' crystals whole is given. The faces, their terminations and orientation, and the repeat were chosen, and not searched. The interfaces were kept sharp, so mixing and reaction weren't tried.", "resistance": "Landauer transmission at zero bias between two semi-infinite perfect crystals, from plane-wave PAW DFT in our DFT code, in r²SCAN, PBEsol and LAK (the meta-GGA of Lebeda, Aschebrock and Kümmel), all on one structure. The junction's potential comes from a slab of 96 atoms, with about 15 Å or more of each crystal, k-points that span 38 Å or more, a Gaussian smearing of 0.1 eV and no search for lower electronic states. Each crystal's potential comes from a bulk run of its own. The plane waves fade out smoothly around 450 eV in r²SCAN, 300 eV in PBEsol and 570 eV in LAK. The conductance per area, G, is averaged over the electrons' energies at 300 K, with the atoms at rest, and is summed over 164 inequivalent k-points in r²SCAN, on a fixed mesh of 18×18. With G₁ and G₂ the perfect crystals' ballistic conductances, the specific resistance is 1/G − (1/G₁ + 1/G₂)/2, a formula that takes the arriving electrons' directions to be randomised. 1 fΩ m² is 10⁻¹⁵ Ω m².", "adhesion": "The work of adhesion parts two materials. A bare lead is left with a perfect, pure face, for which any atoms come from or go to its bulk, and a film stays on its other side. The stack has the same layers from both ends, so only its upper side was parted. Each half keeps the stack's plane lattice, and was shaken and relaxed by r²SCAN, with no search for reconstructions. The energies are single points with 58 k-points and 0.15 eV of smearing, extrapolated to none, each with a search for lower electronic states, which tries other magnetic orders in r²SCAN only. PBEsol and RPBE use r²SCAN's structures, scaled evenly to their own mean volume of the two leads."}, "checks_and_errors": {"resistance": "This method missed its lab check. On sharp joins of 27 pairs of elemental metals, the main method differed from the resistances measured in cold, mostly sputtered multilayers by a factor of 1.8 on average, with 16 too high, and several off by over threefold. A magnet counted by a quarter of the sum of its two spins' resistances. Without the 4 pairs that mix most in those samples the mean factor was 1.6. Where two pairs' measurements differ by over 75%, it ordered them rightly 83% of the time. Through a layer of h-BN it was many orders of magnitude under the one measurement, whose transferred sheet may not have been in clean contact. We found no usable measurement for a conducting liner, a residue or a compound's join. As a second code, SIESTA with TBtrans repeated 88 of our smaller junctions in PBEsol, on the same structures and by the same formula. Of those, 53 had a liner or residue, and 81 were drawn at random. It gave no result on 2 more. It hadn't finished 2 more. Our DFT code's whole resistance differed from SIESTA's by a median 1.9%, and by at most 17%.", "adhesion": "Works of adhesion missed our lab check, on 12 similar pairs, nearly all with Cu. Clean cells at 0 K differed from the measurements, most of which were made hot, by 99% of their size on average (10 too high).", "our_tests_of_these_stacks": "In 12 stacks, longer leads with refined k-points moved the resistance by under 4%, but by 9% through graphene. In eight, denser k-points moved the work by under 1%. Relaxing 4 Å more of each lead moved the work by up to 3%, and the resistance by up to 4% in six joins and by 5, 9 and 21% through three crystalline films. In 11 such stacks drawn at random, a search of twice the effort from another seed found a form over 0.01 J/m² lower once, by 0.08 J/m². The match matters more: Mo(001) | TiN(001) | Mo(001) had about three times the resistance and twice the adhesion with Mo[100] along TiN[110], atom for atom, as with their cube axes aligned, at 8:9 cells.", "limits": "The film has no vacancies or grain boundaries, and its atoms are at rest, so it lacks a real film's own resistivity, and its resistance needn't rise with its thickness. A real liner is often amorphous, off its formula or oxidised. A small repeat has no widely spaced misfit dislocations, and fixes the crystals' orientation and strain."}, "layers_in_r²SCAN": {"lower Mo": {"crystal": "bcc", "surface_cells": 4, "principal_strains_in_the_plane_percent": [1.6, 1.6], "strain_along_the_normal_percent": -1.4}, "Nb": {"crystal": "bcc", "surface_cells": 4, "principal_strains_in_the_plane_percent": [-3.1, -3.1], "height_from_its_lowest_atom_to_its_highest_A": 7.35, "mean_and_largest_distance_of_an_atom_from_its_crystal's_site_A": [0.0, 0.0], "least_angle_between_its_closest_rows_and_those_of_the_crystal_below_deg": 0}, "upper Mo": {"crystal": "bcc", "surface_cells": 4, "principal_strains_in_the_plane_percent": [1.6, 1.6], "strain_along_the_normal_percent": -1.4, "least_angle_between_its_closest_rows_and_those_of_the_crystal_below_deg": 0}, "atoms_added_to_the_lower_and_the_upper_lead's_perfect_face": [0, 0]}, "resistance": {"by_method": {"r²SCAN": {"specific_resistance_fOhm_m2": 0.926, "conductance_per_fOhm_m2": 0.5516, "perfect_crystal's_ballistic_conductance_per_fOhm_m2": 1.13, "percent_of_channels_reflected": 51.1, "change_in_the_resistance_on_every_other_k_point_percent": -0.2}, "PBEsol": {"specific_resistance_fOhm_m2": 0.91, "conductance_per_fOhm_m2": 0.5683, "perfect_crystal's_ballistic_conductance_per_fOhm_m2": 1.18, "percent_of_channels_reflected": 51.7, "change_in_the_resistance_on_every_other_k_point_percent": -1.4}, "LAK": {"specific_resistance_fOhm_m2": 0.951, "conductance_per_fOhm_m2": 0.5331, "perfect_crystal's_ballistic_conductance_per_fOhm_m2": 1.08, "percent_of_channels_reflected": 50.7, "change_in_the_resistance_on_every_other_k_point_percent": -2.9}}, "range_across_methods_as_percent_of_their_mean": 4.4, "what_it_adds_to_a_via_of_10_by_10_nm_in_r²SCAN_ohm": 9.26}, "adhesion": {"Nb | upper Mo": {"work_of_adhesion_J_m2": {"r²SCAN": 5.53, "PBEsol": 5.74, "RPBE": 4.85}, "work_functions_of_the_parted_faces_in_r²SCAN_eV": {"lower half": 4.7, "upper half": 4.45}}}, "with_copper_for_comparison": {"Cu(111) | 4 atomic planes of Nb(110) | Cu(111)": {"specific_resistance_fOhm_m2": {"r²SCAN": 1.07, "PBEsol": 1.0, "LAK": 1.16}, "work_of_adhesion_J_m2": {"r²SCAN": 3.23, "PBEsol": 3.39, "RPBE": 2.53}}}, "bonds_and_charges_in_r²SCAN": {"lower Mo | Nb": {"spacing_of_the_two_first_layers_A": 2.28, "their_ranges_of_heights_A": [0.0, 0.0], "pairs_of_the_two_materials": {"Mo-Nb": {"shortest_A": 2.78, "within_3.48_A": {"per_nm2": 55.2, "mean_A": 3.0}}}, "atoms_at_the_interface": {"lower Mo": {"Mo": {"atoms": 4, "mean_bader_charge_e": -0.19}}, "Nb": {"Nb": {"atoms": 4, "mean_bader_charge_e": 0.2}}}}, "Nb | upper Mo": {"spacing_of_the_two_first_layers_A": 2.28, "their_ranges_of_heights_A": [0.0, 0.0], "pairs_of_the_two_materials": {"Nb-Mo": {"shortest_A": 2.78, "within_3.48_A": {"per_nm2": 55.2, "mean_A": 3.0}}}, "atoms_at_the_interface": {"Nb": {"Nb": {"atoms": 4, "mean_bader_charge_e": 0.2}}, "upper Mo": {"Mo": {"atoms": 4, "mean_bader_charge_e": -0.19}}}}, "the leads' deeper relaxed planes": {"lower Mo": {"Mo": {"atoms": 8, "mean_bader_charge_e": 0.01}}, "upper Mo": {"Mo": {"atoms": 8, "mean_bader_charge_e": 0.01}}}, "net_bader_charge_e_per_nm2": {"lower Mo": -2.5, "Nb": 5.0, "upper Mo": -2.5}}, "structure": {"about": "The relaxed slab. Its first 8 atoms and its next 8 are perfect crystal, which the lower and the upper lead continue.", "cell_A": [[5.5454, 0.0, 0.0], [-1.8485, 5.2282, 0.0], [0.0, 0.0, 43.0]], "atoms_A": [["Mo", 0.0, 0.0, 8.696], ["Mo", -0.924, 2.614, 8.696], ["Mo", 2.773, 0.0, 8.696], ["Mo", 1.848, 2.614, 8.696], ["Mo", 0.924, 1.307, 6.5], ["Mo", 0.0, 3.921, 6.5], ["Mo", 3.697, 1.307, 6.5], ["Mo", 2.773, 3.921, 6.5], ["Mo", 2.775, 3.922, 33.751], ["Mo", 3.699, 1.308, 33.751], ["Mo", 0.002, 3.922, 33.751], ["Mo", 0.926, 1.308, 33.751], ["Mo", 1.85, 2.615, 35.947], ["Mo", 2.775, 0.001, 35.947], ["Mo", -0.922, 2.615, 35.947], ["Mo", 0.002, 0.001, 35.947], ["Mo", 0.926, 1.306, 15.273], ["Mo", 0.002, 3.92, 15.273], ["Mo", 3.699, 1.306, 15.273], ["Mo", 2.774, 3.92, 15.273], ["Mo", 1.849, 2.614, 13.102], ["Mo", 2.773, 0.0, 13.102], ["Mo", -0.924, 2.614, 13.101], ["Mo", 0.0, 0.0, 13.102], ["Mo", 2.774, 3.921, 10.902], ["Mo", 3.698, 1.307, 10.902], ["Mo", 0.001, 3.921, 10.902], ["Mo", 0.925, 1.307, 10.902], ["Nb", 2.774, 0.0, 17.552], ["Nb", 1.85, 2.614, 17.552], ["Nb", 0.001, 0.0, 17.552], ["Nb", -0.923, 2.614, 17.552], ["Nb", 0.001, 3.921, 20.001], ["Nb", 0.925, 1.307, 20.001], ["Nb", 2.774, 3.921, 20.001], ["Nb", 3.698, 1.307, 20.001], ["Nb", -0.923, 2.615, 22.449], ["Nb", 0.002, 0.0, 22.449], ["Nb", 1.85, 2.615, 22.449], ["Nb", 2.774, 0.0, 22.449], ["Nb", 3.699, 1.307, 24.898], ["Nb", 2.775, 3.922, 24.898], ["Nb", 0.926, 1.307, 24.898], ["Nb", 0.002, 3.922, 24.898], ["Mo", 1.849, 2.616, 27.177], ["Mo", 2.774, 0.002, 27.177], ["Mo", -0.923, 2.615, 27.177], ["Mo", 0.001, 0.001, 27.177], ["Mo", 0.926, 1.308, 29.348], ["Mo", 0.001, 3.922, 29.348], ["Mo", 3.698, 1.308, 29.348], ["Mo", 2.774, 3.922, 29.348], ["Mo", 0.001, 0.001, 31.546], ["Mo", -0.923, 2.615, 31.546], ["Mo", 2.774, 0.001, 31.546], ["Mo", 1.85, 2.615, 31.547]]}, "run_times": ["r²SCAN relaxation of a bulk crystal, in our DFT code, 2 runs (1 atoms): 4 to 6 s each on 8 vCPUs (AMD EPYC).", "r²SCAN relaxation of the bulk crystals on their common plane lattice, in our DFT code (1 atoms): 37 s on 16 vCPUs (Intel Xeon).", "search for the stack's forms with the learned potentials PET-MAD-XS and PET-MAD, 2 runs (56 atoms): 130 to 146 s each on 16 vCPUs (AMD EPYC).", "r²SCAN relaxation of the stack, in our DFT code (56 atoms): 322 s on 16 vCPUs (Intel Xeon).", "r²SCAN single point, in our DFT code, 3 runs (20 to 56 atoms): 196 to 928 s each on 16 vCPUs (AMD EPYC, Intel Xeon).", "r²SCAN relaxation of one of the parted halves, in our DFT code, 2 runs (20 to 36 atoms): 34 to 82 s each on 16 vCPUs (AMD EPYC, Intel Xeon).", "PBEsol relaxation of a bulk crystal, in our DFT code (1 atoms): 6 s on 8 vCPUs (AMD EPYC).", "PBEsol single point, in our DFT code, 3 runs (20 to 56 atoms): 196 to 1,306 s each on 16 vCPUs (AMD EPYC, Intel Xeon).", "RPBE relaxation of a bulk crystal, in our DFT code (1 atoms): 6 s on 8 vCPUs (AMD EPYC).", "RPBE single point, in our DFT code, 3 runs (20 to 56 atoms): 133 to 674 s each on 16 vCPUs (AMD EPYC, Intel Xeon).", "r²SCAN transmission in our DFT code (96 atoms): 55 s on one H100.", "PBEsol transmission in our DFT code (96 atoms): 44 s on one H100.", "LAK transmission in our DFT code (96 atoms): 73 s on one H100."]}